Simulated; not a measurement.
{"formula": "Ag3(PF6)F2", "space_group": "C222", "property": "large polarons", "method": {"name": "r²SCAN+rVV10, by Fröhlich's model and Feynman's solution of it, from the band masses, the Born charges and the vibrations at Γ, with the response to a field in r²SCAN", "program": "dft", "known_error": "In our tests on six simple semiconductors and halides, the electrons' coupling lay within 20% of the value that follows from measurements in five (listed by Devreese, arXiv:cond-mat/0004497) and was half of it in CuCl (whose measured phonon we took from memory), and holes, edges of d or f bands and compounds of Pb, Bi or Po weren't tested."}, "notes": ["Masses are in electron masses, at the polar phonons' energy from each band edge, and α is the Fröhlich coupling. The model leaves out short-range forces, which can trap a carrier whatever its α.", "The remaining notes are on the crystal's structure and ground state.", "r²SCAN+rVV10 puts Cu's and Ag's filled d levels too high, so such a compound's gap is typically 1 to 2 eV too narrow, and can close."], "caution": "Some of these results are doubtful; see the notes after them.", "values": {"electron_frohlich_coupling": null, "electron_polaron_binding_meV": null, "electron_polaron_mass_m_e": null, "hole_frohlich_coupling": null, "hole_polaron_binding_meV": null, "hole_polaron_mass_m_e": null, "mean_longitudinal_polar_phonon_meV": null}, "structure": {"cell": {"a": 5.476, "b": 7.433, "c": 8.818}, "sites": [["Ag", "2a", 0, 0, 0], ["Ag", "4k", 0.25, 0.25, 0.7929], ["P", "2d", 0, 0, 0.5], ["F", "4g", 0, 0.2865, 0], ["F", "4h", 0, 0.2149, 0.5], ["F", "8l", 0.2099, -0.0032, 0.6307]], "relaxed_in": "r²SCAN+rVV10", "starting_structure": "a calculated one from the Alexandria database"}, "ground_state": {"method": "r²SCAN+rVV10", "program": "dft", "energy_above_hull_meV_per_atom": 115, "magnetic_order": "none"}, "notes_on_the_results": {"notes": ["A vibration at Γ is imaginary, at 55i cm⁻¹, so the crystal would distort. That vibration's kinetic energy is 83% F and 17% Ag.", "ε∞ is 2.51. What follows is for the undistorted crystal, and leaves out any vibration that stays imaginary with the long wave's own field. By the others, 1/ε∞ − 1/ε₀, as a mean over directions, is 0.315. The longitudinal polar modes that screen most lie between 4 and 108 meV. One mean stands for them only roughly. Of all this, only ε∞ counts as a value.", "Electrons, at Γ: the conductivity mass is 0.77, and α uses ⟨√m⟩² = 0.78. Summed over the polar modes, α is 10.00, and with a mean phonon of 15 meV the length √(ħ/2mω) is 18.0 Å. The polaron is bound by 202 meV, and its mass is 100. The polaron's binding and mass are unsure, since so strongly coupled a carrier may well trap itself and hop, which a large polaron's model doesn't describe. None of these numbers for the electrons counts as a value, since the crystal would distort.", "Holes, at Γ: the conductivity mass is 5.7, and α uses ⟨√m⟩² = 6.7. Summed over the polar modes, α is 30.32, and with a mean phonon of 14 meV the length √(ħ/2mω) is 6.3 Å. The polaron is bound by 1440 meV, and its mass is 180000. With the band's anisotropy, the coupling is taken to add to the polaron's mass as α = 36.00 would in a round band. By direction and band, the masses run from about 3.2 to 27 or more, so one mass stands for them only roughly. The polaron's binding and mass are unsure, since so strongly coupled a carrier may well trap itself and hop, which a large polaron's model doesn't describe. None of these numbers for the holes counts as a value, since the crystal would distort.", "The remaining notes are on the crystal's structure and ground state.", "The crystal's relaxation moved far from the starting structure.", "The crystal's strongest bonds, judged by their lengths, formed layers before its relaxation, and now form a three-dimensional network."]}, "run_times": {"this_property": ["r²SCAN+rVV10 finite-difference Γ-point phonons with their ground state (12 atoms, 96 k-points): 70 s on 16 vCPUs (AMD EPYC).", "r²SCAN DFPT permittivity and Born charges with their ground state (12 atoms, 96 k-points, further k-points of its own for the field's response): 26 s on 16 vCPUs (AMD EPYC).", "r²SCAN+rVV10 single point with band energies, 4 runs (12 atoms, 48 k-points): from 7 s (bands at 5 k-points) to 50 s (bands at 20 k-points) on 4 vCPUs, summing to 88 s.", "Together these used 31 vCPU-minutes."]}}